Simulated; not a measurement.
{"formula": "RbK(OH)Br", "space_group": "P2_1/m", "property": "electric field gradients and quadrupole couplings", "method": {"name": "r²SCAN+rVV10", "program": "dft", "known_error": "In our tests on 74 crystals, 83 quadrupole couplings of various elements lay typically 10% from the measured ones, and within 25% four times in five, though small ones can be far off."}, "notes": ["The gradients are for atoms at rest. Vzz is the tensor's principal value of largest size. A coupling is the size of eQVzz/h, for the isotope's tabulated quadrupole moment Q (Stone, IAEA, INDC(NDS)-0833, 2021).", "Our tests had no ²H. Where water or a CH₃, NH₃ or NH₄ group turns, a measured coupling is an average, and can be far smaller.", "The remaining notes are on the crystal's structure and ground state.", "The gap in r²SCAN+rVV10 is typically 20 to 30% too narrow, by our tests."], "caution": "Some of these results are doubtful; see the notes after them.", "values": {"sites": {"Rb": {"Vzz_1e21_V_per_m2": 4.92, "asymmetry": 0.23, "isotope": "87Rb", "quadrupole_coupling_size_MHz": 15.9, "highest_NQR_line_MHz": 8.01}, "K": {"Vzz_1e21_V_per_m2": 0.71, "asymmetry": 0.94, "isotope": "39K", "quadrupole_coupling_size_MHz": 1.04, "highest_NQR_line_MHz": 0.592}, "O": {"Vzz_1e21_V_per_m2": 14.3, "asymmetry": 0.06, "isotope": "17O", "quadrupole_coupling_size_MHz": 8.85, "highest_NQR_line_MHz": 2.65}, "H": {"Vzz_1e21_V_per_m2": 4.56, "asymmetry": 0.0, "isotope": "2H", "quadrupole_coupling_size_MHz": 0.315, "highest_NQR_line_MHz": 0.237}, "Br": {"Vzz_1e21_V_per_m2": -1.99, "asymmetry": 0.26, "Vzz_axis": "along b", "isotope": "79Br", "quadrupole_coupling_size_MHz": 14.9, "highest_NQR_line_MHz": 7.53}}}, "structure": {"cell": {"a": 6.77, "b": 4.321, "c": 8.61, "beta": 108.61}, "sites": [["Rb", "2e", 0.2082, 0.25, 0.3859], ["K", "2e", 0.2076, 0.25, 0.9676], ["O", "2e", 0.8126, 0.25, 0.8358], ["H", "2e", 0.6621, 0.25, 0.8003], ["Br", "2e", 0.6723, 0.25, 0.2845]], "relaxed_in": "r²SCAN+rVV10", "starting_structure": "a calculated one from the Open Quantum Materials Database"}, "ground_state": {"method": "r²SCAN+rVV10", "program": "dft", "energy_above_hull_meV_per_atom": 15, "magnetic_order": "none"}, "notes_on_the_results": {"notes": ["By Löwdin's projections, Br's p orbital along the axis of Vzz holds 1.93 electrons, and the two across it 1.92 each on average. These counts move charge from anions to cations, so they compare only between sites with like neighbours, and to about 0.03 electron. In our tests an imbalance of under 0.2 electron followed the gradient poorly.", "Where the asymmetry is near 1, Vzz's sign and axis say little."]}, "run_times": {"this_property": ["r²SCAN+rVV10 single point with electric field gradients (10 atoms, 144 k-points): 20 s on 4 vCPUs (Intel Xeon).", "r²SCAN+rVV10 single point (10 atoms, 144 k-points): 34 s on 4 vCPUs (Intel Xeon).", "Together these used 3.6 vCPU-minutes."]}}